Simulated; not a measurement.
{"formula": "Li2Ca3Al", "space_group": "P-3m1", "property": "optical response and colour of a metal", "method": {"name": "r²SCAN", "program": "dft", "known_error": "In our tests on 21 metals, its reflectance near 633 nm missed the measured one by 4 percentage points in the median, but by 19 to 28 in copper, TiN and AuAl₂, and in an earlier test by 38 in VN."}, "notes": ["The spectrum is that of independent particles, without local fields or spin–orbit coupling. The free electrons' damping isn't calculated, but taken as 0.1 eV. The transitions between bands are smeared by 0.1 eV, and their lifetimes, which would smooth peaks and dips, are left out.", "A reflectance is a flat surface's at normal incidence, and the colour is that of its mirror reflection in daylight. They and ε are means over polarisations. The film is free-standing and has that mean ε, and the sunlight is AM1.5G. The sphere is far smaller than the wavelength, and a value for a range is a mean over photon energy. The dip is the lowest clear local minimum from 390 to 750 nm, and its place is only rough.", "The lowest plasmon is taken as the first energy at which ε₁ rises through zero with an ε₂ under 2, or under 5 if that zero is sharp. The strongest peak of energy loss can lie far higher. Over 8 eV ε₁ often grazes zero, so the plasmon can be many eV wide, and another zero could have counted. Its energy hasn't been tested against measurement."], "values": {"unscreened_plasma_energy_of_free_electrons_eV": 2.63, "least_unscreened_plasma_energy_over_polarisations_eV": 2.57, "polarisation_of_plasmon_and_onset": "none, as they are those of the mean ε", "lowest_plasmon_eV": 9.57, "interband_onset_eV": null, "reflectance_percent": {"450 nm": 50, "550 nm": 44, "633 nm": 50, "650 nm": 52}, "permittivity_at_633_nm": {"ε1": -3.5, "ε2": 6.5}, "dip_in_reflectance": {"wavelength_nm": 560, "reflectance_percent": 44}, "interband_ε2": {"0.5 eV": 82, "0.75 eV": 44, "1 eV": 20, "1.25 eV": 13, "1.5 eV": 9.3, "2 eV": 6.5, "3 eV": 4.8, "5 eV": 2.2}, "plasmonic_quality_−ε1/ε2_at_633_nm": 0.54, "colour_CIELAB": {"L*": 73, "a*": 4, "b*": -4, "C*": 5}, "sunlight_absorbed_by_an_opaque_piece_percent": 38, "daylight_through_a_10_nm_film_percent": 49, "width_of_hyperbolic_range_eV": 0.0, "absorption_of_a_small_sphere_in_water_um2_per_um3": {"400 to 700 nm": 40, "700 to 1350 nm": 9.0}, "mean_interband_ε2_from_800_to_2500_nm": 28}, "structure": {"cell": {"a": 5.437, "c": 13.543}, "sites": [["Li", "1a", 0, 0, 0], ["Li", "1b", 0, 0, 0.5], ["Li", "2d", "1/3", "2/3", 0.1776], ["Ca", "2c", 0, 0, 0.2617], ["Ca", "2d", "1/3", "2/3", 0.42], ["Ca", "2d", "1/3", "2/3", 0.9074], ["Al", "2d", "1/3", "2/3", 0.6646]], "relaxed_in": "r²SCAN", "starting_structure": "a calculated one from the Alexandria database"}, "ground_state": {"method": "r²SCAN", "program": "dft", "energy_above_hull_meV_per_atom": 16, "magnetic_order": "none"}, "notes_on_the_results": {"notes": ["The free electrons' plasma energy is 2.63 eV (2.6 across c and 2.7 along c). With the transitions between bands, the lowest plasmon lies at 9.57 eV, where the mean ε₁ rises through zero and ε₂, with the free electrons' part, is 0.28.", "Up to 8 eV, the mean ε₂ of the transitions between bands has a local peak of 7.8 at 2.4 eV. It is already over 1 at 0.3 eV, the lowest energy that is looked at, so no onset is given. A clear window, in which it stays under 1 just above the plasmon, is looked for only where the plasmon lies under 5 eV.", "At 633 nm, depending on the polarisation, it reflects 51% across c and 48% along c, a contrast of 4 points by the unrounded values.", "Between 0.5 and 5 eV, a small sphere of it in water absorbs with its most prominent peak at 4.30 eV, where its cross-section for each volume is 162 μm² per μm³ and ε is −2.7 + 2.4i for the polarisation that absorbs most. The sphere's plasmon needs ε₁ near −3.5 and a small ε₂."]}, "run_times": {"this_property": ["r²SCAN single point with independent-particle optics (12 atoms, 243 k-points, 164 bands, k·p interpolation between the k-points): 3.1 min on 4 vCPUs (Intel Xeon)."]}}